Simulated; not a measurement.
{"material": "TiAl(101) on Ta-ended Ta₂N(10−11) (ε-Fe₂N structure)", "family": "metal films on ceramics with which they would react", "design": {"metal": "TiAl(101)", "substrate": "Ta2N(10-11):Ta"}, "interface": "TiAl(101) on Ta-ended Ta₂N(10−11) (ε-Fe₂N structure)", "metal_structure": "L1₀", "model": "A clean film on a clean face, at 0 K. It is strained to a common cell with at least six of its atoms to a layer, and never to a smaller one or a multiple of that, even where the two lattices match, so it usually meets the face at many different sites. The work of adhesion is the work to part them, or twice the metal's surface energy if that is less. The contact angle follows from it by the Young–Dupré equation.", "method": "r²SCAN+rVV10 with PAW at 450 eV, in the DFT code. The learned potential PET-MAD searched for the face's reconstruction and the film's placing, and DFT relaxed the lowest that it found, with the ceramic's lower half held and the film's outer layers rigid. There is no dipole correction. Each material's crystal and surface energy, and an insulator's band edges, were calculated once beforehand, and aren't among this design's timed runs.", "check_against_measurements": {"summary": "This method failed its check. On 45 pairs that would react, changes in the work of adhesion were 1.3 J/m² from those of liquid drops, mostly read at second hand, where 0.45 was allowed and predicting none gives 0.94. Under half of the large changes had the right sign. The drops' works were divided by 0.78, for temperature. A real drop lies on the products of its reaction, while this film lies on the unreacted crystal. The angle was not scored, and the height and any barrier are unchecked.", "properties": {}}, "warnings": ["This face's ending names its highest atoms, or an ionic crystal's highest cation, which needn't make up its whole outer plane.", "The film is perfectly ordered, and none of its elements is let gather at a face. Its contact angle is only formal."], "work_of_adhesion_J_per_m2": 4.09, "work_to_part_J_per_m2": 4.37, "work_to_part_before_sides_relax_J_per_m2": 5.81, "work_to_part_by_PET_MAD_J_per_m2": 3.82, "given_back_as_sides_relax_J_per_m2": {"film": 1.23, "ceramic": 0.2}, "contact_angle_degrees": 0, "metal_surface_energy_J_per_m2": 2.05, "ceramic_surface_energy_mean_of_both_faces_J_per_m2": 3.28, "first_layer_above_highest_ceramic_atom_angstrom": 1.61, "first_layer_to_nearest_ceramic_atom": {"Al–Ta": {"least_angstrom": 2.53, "mean_angstrom": 2.63, "film_atoms": 5, "film_atoms_near_the_least": 5, "near_means_within_angstrom": 0.35}, "Al–N": {"least_angstrom": 3.62, "mean_angstrom": 3.78, "film_atoms": 5, "film_atoms_near_the_least": 4, "near_means_within_angstrom": 0.35}, "Ti–Ta": {"least_angstrom": 2.72, "mean_angstrom": 2.85, "film_atoms": 5, "film_atoms_near_the_least": 5, "near_means_within_angstrom": 0.35}, "Ti–N": {"least_angstrom": 2.14, "mean_angstrom": 3.17, "film_atoms": 5, "film_atoms_near_the_least": 2, "near_means_within_angstrom": 0.35}}, "in_the_top_angstrom_of_a_cell_of_the_bare_face": "3 Ta", "area_angstrom2": 70.9, "film_principal_strains": [0.0656, -0.0385], "angle_as_laid_between_film_shortest_in_plane_bond_and_face_shortest_repeat_degrees": 68.5, "k_mesh": [4, 3, 1], "crystals": ["Ta₂N is indexed in P-31m, with a = 5.279 Å, c = 4.921 Å, as DFT relaxed it. It started from the Materials Project's entry mp-1079438, which PET-MAD relaxed first.", "TiAl is indexed in P4/mmm, with a = 2.806 Å, c = 4.057 Å, as DFT relaxed it. It started from the Materials Project's entry mp-1953, which PET-MAD relaxed first."], "structure_relaxed_by_PET_MAD": {"cell_angstrom": [[5.286, 4.913, 0.0], [-9.147, 4.913, 0.0], [0.0, 0.0, 28.799]], "elements": ["Ta", "Ta", "Ta", "Ta", "Ta", "Ta", "N", "N", "Ta", "Ta", "N", "N", "Ta", "Ta", "N", "N", "Ta", "Ta", "Ta", "Ta", "Ta", "Ta", "Ta", "Ta", "N", "N", "Ta", "Ta", "N", "N", "Ta", "Ta", "N", "N", "Ta", "Ta", "Ta", "Ta", "Ta", "Ta", "Ta", "Ta", "N", "N", "Ta", "Ta", "N", "N", "Ta", "Ta", "N", "N", "Ta", "Ta", "Ti", "Ti", "Ti", "Ti", "Ti", "Al", "Al", "Al", "Al", "Al", "Ti", "Ti", "Ti", "Ti", "Ti", "Al", "Al", "Al", "Al", "Al", "Ti", "Ti", "Ti", "Ti", "Ti", "Al", "Al", "Al", "Al", "Al", "Ti", "Ti", "Ti", "Ti", "Ti", "Al", "Al", "Al", "Al", "Al"], "positions_angstrom": [[-2.244, 3.26, 14.524], [-3.759, 8.065, 14.61], [-4.91, 2.8, 14.121], [2.554, 2.906, 14.148], [-1.875, 5.93, 13.646], [0.122, 1.052, 13.936], [0.234, 5.707, 13.448], [-6.914, 5.816, 13.463], [2.33, 5.652, 13.133], [-4.768, 5.614, 13.097], [-1.446, 2.228, 12.881], [-3.347, 7.208, 12.753], [-1.912, 8.81, 12.536], [0.015, 3.783, 12.597], [-5.064, 3.691, 12.193], [2.15, 3.716, 12.22], [-2.925, 3.526, 11.891], [-4.841, 8.49, 11.928], [0.033, 6.612, 11.401], [-7.181, 6.637, 11.428], [-0.932, 1.504, 10.928], [-2.892, 6.425, 10.862], [-5.259, 4.553, 10.241], [1.969, 4.557, 10.263], [-3.102, 4.453, 9.996], [4.115, 4.453, 9.996], [-2.895, 9.261, 9.728], [-0.965, 4.348, 9.728], [0.506, 5.871, 9.438], [-6.71, 5.871, 9.438], [-3.318, 2.492, 9.107], [-5.249, 7.405, 9.107], [-1.193, 2.412, 8.883], [-3.124, 7.325, 8.883], [-0.985, 7.188, 8.646], [0.946, 2.275, 8.646], [3.951, 5.369, 8.083], [-3.265, 5.369, 8.083], [0.833, 5.086, 7.452], [-6.384, 5.086, 7.452], [-1.4, 3.26, 6.89], [-3.331, 8.173, 6.89], [-1.196, 8.068, 6.614], [0.734, 3.155, 6.614], [-4.347, 3.144, 6.505], [2.87, 3.144, 6.505], [-2.792, 4.616, 6.042], [4.425, 4.616, 6.042], [-1.303, 6.143, 5.957], [0.628, 1.229, 5.957], [0.75, 6.242, 5.5], [-6.467, 6.242, 5.5], [2.795, 5.922, 5.64], [-4.422, 5.922, 5.64], [-3.581, 9.882, 16.634], [-1.161, 10.042, 15.419], [-6.284, 9.927, 16.198], [1.84, 10.143, 16.062], [0.109, 4.89, 15.483], [4.202, 7.4, 16.644], [-2.394, 12.426, 16.537], [1.219, 7.437, 16.572], [-5.126, 7.351, 16.685], [-1.601, 7.377, 16.206], [5.486, 8.314, 18.761], [-6.113, 8.406, 18.856], [2.547, 8.347, 18.691], [-3.187, 8.198, 18.653], [-0.343, 8.344, 18.662], [-4.938, 10.792, 18.763], [-1.92, 10.772, 18.642], [1.375, 5.842, 18.635], [0.894, 10.705, 18.714], [-1.466, 5.829, 18.506], [-3.432, 11.591, 20.991], [-0.545, 11.591, 20.991], [2.829, 6.678, 20.991], [-2.944, 6.678, 20.991], [-0.058, 6.678, 20.991], [-4.631, 9.134, 20.991], [-1.745, 9.134, 20.991], [1.629, 4.221, 20.991], [1.142, 9.134, 20.991], [4.029, 9.134, 20.991], [-3.274, 10.001, 23.299], [-0.387, 10.001, 23.299], [-6.161, 10.001, 23.299], [2.499, 10.001, 23.299], [0.1, 5.088, 23.299], [4.186, 7.544, 23.299], [-2.074, 12.457, 23.299], [1.3, 7.544, 23.299], [-4.474, 7.544, 23.299], [-1.587, 7.544, 23.299]]}, "structure_relaxed_by_DFT": {"cell_angstrom": [[5.286, 4.913, 0.0], [-9.147, 4.913, 0.0], [0.0, 0.0, 28.799]], "elements": ["Ta", "Ta", "Ta", "Ta", "Ta", "Ta", "N", "N", "Ta", "Ta", "N", "N", "Ta", "Ta", "N", "N", "Ta", "Ta", "Ta", "Ta", "Ta", "Ta", "Ta", "Ta", "N", "N", "Ta", "Ta", "N", "N", "Ta", "Ta", "N", "N", "Ta", "Ta", "Ta", "Ta", "Ta", "Ta", "Ta", "Ta", "N", "N", "Ta", "Ta", "N", "N", "Ta", "Ta", "N", "N", "Ta", "Ta", "Ti", "Ti", "Ti", "Ti", "Ti", "Al", "Al", "Al", "Al", "Al", "Ti", "Ti", "Ti", "Ti", "Ti", "Al", "Al", "Al", "Al", "Al", "Ti", "Ti", "Ti", "Ti", "Ti", "Al", "Al", "Al", "Al", "Al", "Ti", "Ti", "Ti", "Ti", "Ti", "Al", "Al", "Al", "Al", "Al"], "positions_angstrom": [[-2.229, 3.276, 14.504], [-3.757, 8.12, 14.6], [-4.894, 2.815, 14.104], [2.558, 2.9, 14.144], [-1.859, 5.929, 13.627], [0.137, 1.061, 13.872], [0.244, 5.723, 13.385], [-6.925, 5.824, 13.416], [2.344, 5.66, 13.078], [-4.769, 5.643, 13.08], [-1.445, 2.231, 12.862], [-3.338, 7.208, 12.762], [-1.895, 8.793, 12.491], [0.026, 3.786, 12.513], [-5.059, 3.715, 12.186], [2.156, 3.711, 12.217], [-2.921, 3.573, 11.892], [-4.83, 8.511, 11.912], [0.051, 6.63, 11.383], [-7.147, 6.648, 11.405], [-0.93, 1.507, 10.898], [-2.884, 6.438, 10.858], [-5.252, 4.554, 10.223], [1.972, 4.556, 10.24], [-3.102, 4.453, 9.996], [4.115, 4.453, 9.996], [-2.895, 9.261, 9.728], [-0.965, 4.348, 9.728], [0.506, 5.871, 9.438], [-6.71, 5.871, 9.438], [-3.318, 2.492, 9.107], [-5.249, 7.405, 9.107], [-1.193, 2.412, 8.883], [-3.124, 7.325, 8.883], [-0.985, 7.188, 8.646], [0.946, 2.275, 8.646], [3.951, 5.369, 8.083], [-3.265, 5.369, 8.083], [0.833, 5.086, 7.452], [-6.384, 5.086, 7.452], [-1.4, 3.26, 6.89], [-3.331, 8.173, 6.89], [-1.196, 8.068, 6.614], [0.734, 3.155, 6.614], [-4.347, 3.144, 6.505], [2.87, 3.144, 6.505], [-2.792, 4.616, 6.042], [4.425, 4.616, 6.042], [-1.303, 6.143, 5.957], [0.628, 1.229, 5.957], [0.75, 6.242, 5.5], [-6.467, 6.242, 5.5], [2.795, 5.922, 5.64], [-4.422, 5.922, 5.64], [-3.658, 9.964, 16.598], [-1.213, 10.02, 15.385], [-6.292, 9.95, 16.142], [1.802, 10.139, 16.016], [0.184, 4.87, 15.383], [4.139, 7.487, 16.676], [-2.414, 12.437, 16.519], [1.221, 7.419, 16.562], [-5.149, 7.342, 16.639], [-1.589, 7.336, 16.166], [5.47, 8.291, 18.748], [-6.141, 8.405, 18.815], [2.494, 8.348, 18.713], [-3.226, 8.17, 18.536], [-0.377, 8.324, 18.64], [-4.988, 10.814, 18.749], [-1.953, 10.759, 18.62], [1.358, 5.833, 18.621], [0.85, 10.699, 18.666], [-1.491, 5.82, 18.495], [-3.461, 11.598, 20.953], [-0.575, 11.598, 20.953], [2.8, 6.685, 20.953], [-2.974, 6.685, 20.953], [-0.087, 6.685, 20.953], [-4.661, 9.142, 20.953], [-1.774, 9.142, 20.953], [1.6, 4.229, 20.953], [1.112, 9.142, 20.953], [3.999, 9.142, 20.953], [-3.304, 10.008, 23.261], [-0.417, 10.008, 23.261], [-6.19, 10.008, 23.261], [2.47, 10.008, 23.261], [0.07, 5.095, 23.261], [4.157, 7.552, 23.261], [-2.104, 12.465, 23.261], [1.27, 7.552, 23.261], [-4.503, 7.552, 23.261], [-1.616, 7.552, 23.261]]}, "work_of_adhesion_is_capped": "The calculated work to part is larger than the metal's own work of cohesion, so the work of adhesion is the latter. The work to part is the interface's, and a margin of under about 0.1 J/m² doesn't settle which would break first.", "notes_on_the_results": {"warnings": ["By PET-MAD's energies of known phases, these two would react, by 0.11 eV an atom. This is their contact before any new phase has grown."]}, "run_times": ["search of a film's placings with PET-MAD (94 atoms): 91 s on 16 vCPUs (AMD EPYC).", "r²SCAN+rVV10 relaxation of a slab, 5 runs (40 to 94 atoms): 48 to 667 s each on 16 vCPUs (AMD EPYC, Intel Xeon)."]}